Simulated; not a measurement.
{"formula": "SmMn(SeO3)2Cl", "space_group": "P-1", "property": "infrared spectrum", "method": {"name": "r²SCAN+U (U = 1.7 eV on Mn), from the harmonic vibrations at Γ and the Born charges, with those charges from Berry phases, and with the electronic permittivity in HSE06", "program": "our DFT code", "known_error": "In our tests of r²SCAN on 200 measured infrared and Raman lines of 41 crystals, half of the frequencies were within 1.6% and nine in ten within 7%, soft ones worst, but no intensity was compared with a measurement; none of those tests used our PAW files with 4f in the core or was on a magnet."}, "notes": ["By symmetry, the optical modes are 33Ag, seen in Raman spectra alone; and 30Au, seen in infrared spectra alone.", "Only a few kinds of bond are examined in naming a mode's motion, so it may also stretch others.", "The lines are at their harmonic, transverse frequencies. Stability away from Γ wasn't calculated. Intensities are areas, averaged over directions and for a mole of the formula as it's written. A relative one has the largest as 100, and is null where symmetry forbids the line. Only the main shares of the kinetic energy are given.", "The remaining notes are on the crystal's structure and ground state.", "Sm is calculated as trivalent, with its 4f electrons held in the core, so their moment and levels are left out. Its PAW file is pslibrary's, regenerated with an added f projector that was set by agreement with VASP.", "Sm's empty 4f level may really lie below the conduction band, and narrow the gap.", "In our tests on oxides of divalent Mn or Ni, the gap in r²SCAN with a U was mostly too narrow, by up to 1.8 eV.", "r²SCAN+U can choose the wrong magnetic order, or give one to a crystal that really has none."], "caution": "Some of these results are doubtful; see the notes after them.", "structure": {"cell": {"a": 7.019, "b": 7.245, "c": 8.055, "alpha": 86.63, "beta": 71.8, "gamma": 64.28}, "sites": [["Sm", "2i", 0.1812, 0.1693, 0.4682], ["Mn", "2i", 0.1962, 0.0962, 0.9793], ["Se", "2i", 0.1796, 0.5249, 0.1827], ["Se", "2i", 0.2967, 0.7389, 0.6825], ["Cl", "2i", 0.4355, 0.851, 0.169], ["O", "2i", 0.0825, 0.2762, 0.7772], ["O", "2i", 0.0916, 0.8938, 0.5997], ["O", "2i", 0.125, 0.3156, 0.1863], ["O", "2i", 0.1727, 0.8292, 0.8987], ["O", "2i", 0.1834, 0.5234, 0.3933], ["O", "2i", 0.4469, 0.8773, 0.6136]], "relaxed_in": "r²SCAN+U (U = 1.7 eV on Mn)", "starting_structure": "a measured one from the Crystallography Open Database"}, "values": {"infrared_active_lines": 30, "strongest_line_cm-1": 696, "its_intensity_km_per_mol": 1319, "total_intensity_km_per_mol": 5478, "highest_polar_longitudinal_frequency_cm-1": 842, "lines": [{"frequency_cm-1": 65, "symmetry": "Au", "relative_intensity": 0, "raman_active": false, "kinetic_energy": "Se 39%, O 36%"}, {"frequency_cm-1": 78, "symmetry": "Ag", "relative_intensity": null, "raman_active": true, "kinetic_energy": "Se 41%, O 25%, Sm 18%"}, {"frequency_cm-1": 86, "symmetry": "Ag", "relative_intensity": null, "raman_active": true, "kinetic_energy": "Se 31%, Sm 23%, O 22%"}, {"frequency_cm-1": 87, "symmetry": "Au", "relative_intensity": 0, "raman_active": false, "kinetic_energy": "Se 42%, O 23%, Sm 21%"}, {"frequency_cm-1": 95, "symmetry": "Ag", "relative_intensity": null, "raman_active": true, "kinetic_energy": "Se 41%, Sm 40%, O 16%"}, {"frequency_cm-1": 100, "symmetry": "Ag", "relative_intensity": null, "raman_active": true, "kinetic_energy": "Sm 26%, Mn 26%, O 22%"}, {"frequency_cm-1": 100, "symmetry": "Au", "relative_intensity": 0, "raman_active": false, "kinetic_energy": "Cl 37%, Mn 33%"}, {"frequency_cm-1": 109, "symmetry": "Ag", "relative_intensity": null, "raman_active": true, "kinetic_energy": "Sm 59%, Se 18%"}, {"frequency_cm-1": 115, "symmetry": "Au", "relative_intensity": 4, "raman_active": false, "kinetic_energy": "Sm 34%, O 28%, Se 15%"}, {"frequency_cm-1": 119, "symmetry": "Ag", "relative_intensity": null, "raman_active": true, "kinetic_energy": "Se 35%, O 32%, Mn 17%"}, {"frequency_cm-1": 122, "symmetry": "Au", "relative_intensity": 8, "raman_active": false, "kinetic_energy": "Cl 37%, Mn 24%"}, {"frequency_cm-1": 128, "symmetry": "Ag", "relative_intensity": null, "raman_active": true, "kinetic_energy": "Cl 39%, O 28%, Se 22%"}, {"frequency_cm-1": 139, "symmetry": "Ag", "relative_intensity": null, "raman_active": true, "kinetic_energy": "Mn 28%, O 21%, Se 20%"}, {"frequency_cm-1": 145, "symmetry": "Au", "relative_intensity": 5, "raman_active": false, "kinetic_energy": "O 28%, Mn 23%, Cl 21%"}, {"frequency_cm-1": 149, "symmetry": "Au", "relative_intensity": 2, "raman_active": false, "kinetic_energy": "O 47%, Cl 32%, Se 15%"}, {"frequency_cm-1": 151, "symmetry": "Ag", "relative_intensity": null, "raman_active": true, "kinetic_energy": "Mn 32%, Cl 31%, O 17%"}, {"frequency_cm-1": 156, "symmetry": "Au", "relative_intensity": 13, "raman_active": false, "kinetic_energy": "Cl 28%, O 22%, Mn 20%"}, {"frequency_cm-1": 156, "symmetry": "Ag", "relative_intensity": null, "raman_active": true, "kinetic_energy": "O 36%, Cl 27%, Se 25%"}, {"frequency_cm-1": 160, "symmetry": "Ag", "relative_intensity": null, "raman_active": true, "kinetic_energy": "O 29%, Sm 24%, Cl 23%"}, {"frequency_cm-1": 161, "symmetry": "Au", "relative_intensity": 3, "raman_active": false, "kinetic_energy": "Se 49%, O 36%", "motion": "shifts SeO₃ groups"}, {"frequency_cm-1": 170, "symmetry": "Ag", "relative_intensity": null, "raman_active": true, "kinetic_energy": "O 33%, Cl 31%, Mn 24%"}, {"frequency_cm-1": 172, "symmetry": "Ag", "relative_intensity": null, "raman_active": true, "kinetic_energy": "O 37%, Se 21%, Cl 19%"}, {"frequency_cm-1": 174, "symmetry": "Au", "relative_intensity": 4, "raman_active": false, "kinetic_energy": "Se 30%, Cl 24%, Sm 20%"}, {"frequency_cm-1": 177, "symmetry": "Au", "relative_intensity": 3, "raman_active": false, "kinetic_energy": "O 47%, Se 23%, Cl 16%"}, {"frequency_cm-1": 183, "symmetry": "Ag", "relative_intensity": null, "raman_active": true, "kinetic_energy": "Se 34%, Mn 27%, Cl 18%"}, {"frequency_cm-1": 184, "symmetry": "Au", "relative_intensity": 8, "raman_active": false, "kinetic_energy": "O 34%, Cl 33%"}, {"frequency_cm-1": 191, "symmetry": "Ag", "relative_intensity": null, "raman_active": true, "kinetic_energy": "Cl 39%, O 31%, Se 21%"}, {"frequency_cm-1": 192, "symmetry": "Au", "relative_intensity": 8, "raman_active": false, "kinetic_energy": "O 43%, Sm 22%, Se 21%"}, {"frequency_cm-1": 204, "symmetry": "Ag", "relative_intensity": null, "raman_active": true, "kinetic_energy": "O 49%, Se 24%, Sm 17%"}, {"frequency_cm-1": 205, "symmetry": "Ag", "relative_intensity": null, "raman_active": true, "kinetic_energy": "Mn 31%, Se 22%, O 21%"}, {"frequency_cm-1": 210, "symmetry": "Au", "relative_intensity": 3, "raman_active": false, "kinetic_energy": "O 42%, Cl 19%"}, {"frequency_cm-1": 225, "symmetry": "Au", "relative_intensity": 7, "raman_active": false, "kinetic_energy": "O 58%, Mn 27%"}, {"frequency_cm-1": 240, "symmetry": "Ag", "relative_intensity": null, "raman_active": true, "kinetic_energy": "O 76%", "motion": "turns SeO₃ groups"}, {"frequency_cm-1": 259, "symmetry": "Au", "relative_intensity": 8, "raman_active": false, "kinetic_energy": "O 54%, Mn 37%"}, {"frequency_cm-1": 265, "symmetry": "Ag", "relative_intensity": null, "raman_active": true, "kinetic_energy": "O 53%, Mn 30%"}, {"frequency_cm-1": 286, "symmetry": "Ag", "relative_intensity": null, "raman_active": true, "kinetic_energy": "O 94%", "motion": "turns SeO₃ groups"}, {"frequency_cm-1": 286, "symmetry": "Au", "relative_intensity": 12, "raman_active": false, "kinetic_energy": "O 83%", "motion": "turns SeO₃ groups"}, {"frequency_cm-1": 296, "symmetry": "Au", "relative_intensity": 12, "raman_active": false, "kinetic_energy": "O 93%", "motion": "turns SeO₃ groups"}, {"frequency_cm-1": 316, "symmetry": "Ag", "relative_intensity": null, "raman_active": true, "kinetic_energy": "O 93%", "motion": "turns SeO₃ groups"}, {"frequency_cm-1": 349, "symmetry": "Au", "relative_intensity": 5, "raman_active": false, "kinetic_energy": "O 89%", "motion": "bends SeO₃ groups"}, {"frequency_cm-1": 367, "symmetry": "Ag", "relative_intensity": null, "raman_active": true, "kinetic_energy": "O 87%", "motion": "bends SeO₃ groups"}, {"frequency_cm-1": 383, "symmetry": "Au", "relative_intensity": 11, "raman_active": false, "kinetic_energy": "O 84%", "motion": "bends SeO₃ groups"}, {"frequency_cm-1": 384, "symmetry": "Ag", "relative_intensity": null, "raman_active": true, "kinetic_energy": "O 84%", "motion": "bends SeO₃ groups"}, {"frequency_cm-1": 416, "symmetry": "Ag", "relative_intensity": null, "raman_active": true, "kinetic_energy": "O 92%", "motion": "bends SeO₃ groups"}, {"frequency_cm-1": 418, "symmetry": "Au", "relative_intensity": 3, "raman_active": false, "kinetic_energy": "O 91%", "motion": "bends SeO₃ groups"}, {"frequency_cm-1": 445, "symmetry": "Ag", "relative_intensity": null, "raman_active": true, "kinetic_energy": "O 87%", "motion": "bends SeO₃ groups"}, {"frequency_cm-1": 448, "symmetry": "Au", "relative_intensity": 29, "raman_active": false, "kinetic_energy": "O 79%, Se 19%", "motion": "bends SeO₃ groups"}, {"frequency_cm-1": 484, "symmetry": "Au", "relative_intensity": 30, "raman_active": false, "kinetic_energy": "O 82%, Se 17%", "motion": "bends SeO₃ groups"}, {"frequency_cm-1": 495, "symmetry": "Ag", "relative_intensity": null, "raman_active": true, "kinetic_energy": "O 84%, Se 15%", "motion": "bends SeO₃ groups"}, {"frequency_cm-1": 515, "symmetry": "Ag", "relative_intensity": null, "raman_active": true, "kinetic_energy": "O 87%", "motion": "bends SeO₃ groups"}, {"frequency_cm-1": 532, "symmetry": "Au", "relative_intensity": 20, "raman_active": false, "kinetic_energy": "O 88%", "motion": "bends SeO₃ groups"}, {"frequency_cm-1": 696, "symmetry": "Au", "relative_intensity": 100, "raman_active": false, "kinetic_energy": "O 83%, Se 17%", "motion": "stretches Se–O antisymmetrically"}, {"frequency_cm-1": 702, "symmetry": "Ag", "relative_intensity": null, "raman_active": true, "kinetic_energy": "O 84%, Se 16%", "motion": "stretches Se–O antisymmetrically"}, {"frequency_cm-1": 706, "symmetry": "Au", "relative_intensity": 47, "raman_active": false, "kinetic_energy": "O 84%, Se 16%", "motion": "stretches Se–O antisymmetrically"}, {"frequency_cm-1": 714, "symmetry": "Au", "relative_intensity": 7, "raman_active": false, "kinetic_energy": "O 82%, Se 18%", "motion": "stretches Se–O antisymmetrically"}, {"frequency_cm-1": 721, "symmetry": "Ag", "relative_intensity": null, "raman_active": true, "kinetic_energy": "O 84%, Se 16%", "motion": "stretches Se–O antisymmetrically"}, {"frequency_cm-1": 727, "symmetry": "Au", "relative_intensity": 47, "raman_active": false, "kinetic_energy": "O 84%, Se 16%", "motion": "stretches Se–O antisymmetrically"}, {"frequency_cm-1": 757, "symmetry": "Ag", "relative_intensity": null, "raman_active": true, "kinetic_energy": "O 86%", "motion": "stretches Se–O antisymmetrically"}, {"frequency_cm-1": 772, "symmetry": "Ag", "relative_intensity": null, "raman_active": true, "kinetic_energy": "O 86%", "motion": "stretches Se–O antisymmetrically"}, {"frequency_cm-1": 798, "symmetry": "Au", "relative_intensity": 7, "raman_active": false, "kinetic_energy": "O 90%", "motion": "stretches Se–O symmetrically"}, {"frequency_cm-1": 804, "symmetry": "Ag", "relative_intensity": null, "raman_active": true, "kinetic_energy": "O 89%", "motion": "stretches Se–O symmetrically"}, {"frequency_cm-1": 831, "symmetry": "Au", "relative_intensity": 8, "raman_active": false, "kinetic_energy": "O 91%", "motion": "stretches Se–O symmetrically"}, {"frequency_cm-1": 861, "symmetry": "Ag", "relative_intensity": null, "raman_active": true, "kinetic_energy": "O 92%", "motion": "stretches Se–O symmetrically"}]}, "ground_state": {"method": "r²SCAN+U", "program": "our DFT code", "energy_above_hull_meV_per_atom": 0, "magnetic_order_without_4f_moments": "ferromagnetic", "kind_of_order_is_decided_in_this_method": false}, "notes_on_the_results": {"notes": ["The field's k-mesh was a little too coarse. So HSE06's response is corrected by half of the change that PBEsol+U shows from that mesh to a converged one, since HSE06's electronic permittivity changed by about that share in our tests. Uncorrected, the mean electronic permittivity is 3.26. In our tests HSE06's electronic permittivity was 5% below the measured one in MnO, and 7 to 25% below PBEsol+U's in four oxides.", "The Born charges, as means over directions and each element's atoms, are 4.00 for Sm, 2.50 for Mn, 2.65 for Se, −1.25 for Cl and −1.76 for O. A line's dipole needn't follow from the mean Born charges, since their principal values run from 1.76 to 3.40 for Se and from −3.16 to −0.77 for O.", "The remaining notes are on the crystal's structure and ground state.", "The magnetic order is undecided, since the lowest states are too close to rank with confidence.", "The gap depends on the order: in r²SCAN+U and on the same k-points, another state, with opposed spins and no net moment, has a gap that is 0.06 eV wider."]}, "run_times": {"this_property": ["Our DFT code, r²SCAN+U finite-difference Γ-point phonons with their ground state (22 atoms, 36 k-points, spin-polarised): 42 min on 16 vCPUs (Intel Xeon).", "Our DFT code, r²SCAN+U single point with Berry-phase polarisation, 67 runs (22 atoms, 48 k-points, spin-polarised): 15 to 72 s each on 16 vCPUs, summing to 36 min.", "Our DFT code, HSE06 single point (22 atoms, 8 k-points, spin-polarised): 3.9 min on 16 vCPUs (Intel Xeon).", "Our DFT code, HSE06 DFPT permittivity and Born charges with their ground state (22 atoms, 8 k-points, spin-polarised): 36 min on 16 vCPUs (Intel Xeon).", "Our DFT code, PBEsol+U single point, 2 runs (22 atoms, spin-polarised): 22 s (36 k-points) and 33 s (120 k-points) on 16 vCPUs.", "Our DFT code, PBEsol+U single point with band energies, 3 runs (22 atoms, 120 k-points, spin-polarised): from 36 s (bands at 30 k-points) to 1.9 min (bands at 127 k-points) on 16 vCPUs, summing to 3.7 min.", "Our DFT code, PBEsol+U DFPT permittivity and Born charges with their ground state, 2 runs (22 atoms, spin-polarised): 56 s (8 k-points) and 4.2 min (36 k-points, 4×4×4 k-mesh for the field's response in a reduced basis) on 16 vCPUs (AMD EPYC).", "Together these used 34 vCPU-hours."]}}